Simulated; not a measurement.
{"material": "amorphous SiO₂/largely crystalline HfO₂ with an oxide layer of 75% Ce and 25% Al", "family": "dipole layers between amorphous silica and largely crystalline hafnia", "design": {"dopant": "Al", "codopant": "Ce", "share": 75}, "added_cations_1e14_per_cm2": {"Al": 1.81, "Ce": 5.44}, "method": "Learned potentials made this structure. NEP89 quenched the two films, and PET-MAD relaxed them, and then, with every mass set to 25 u, melted the middle of the stack at 5000 K, held it at 3200 K for 4.5 ps, cooled it to 1400 K in 9 ps and then to 100 K, and relaxed it. r²SCAN at 500 eV (PAW, Γ point, dipole correction) then relaxed it for up to 12 steps, towards 0.12 eV/Å. Atoms tagged 0 stayed where the potentials put them, and those tagged 2 moved as one body. The undoped stacks' and crystalline oxides' values were calculated beforehand in the DFT code, with the same PAW files. A threshold shift is the vacuum step of a blank, which is the same stack with a layer of HfO₂, less this stack's.", "check_against_measurements": "This method missed its check: for six elements, differences between mean shifts were 0.32 V off, where 0.25 was allowed and predicting no change gives 0.44. That supports a large change's direction, and not its size. The other quantities are unchecked. Measured with Al alone, in other stacks: +40 mV for each 10¹⁴/cm² (Suarez-Segovia et al., IEEE Electron Device Letters), and +0.12 V for 0.56 nm of its oxide (Zheng et al., IEEE Transactions on Electron Devices, 2022). No measured shift was compared for Ce.", "limits": "There is no silicon channel, gate metal or fixed charge, and the layer was put at the interface by hand. The potentials have no explicit long-range electrostatics. PET-MAD's energies favour large dipoles more than r²SCAN's do, so it probably exaggerates differences between layers. The slab's free faces can set its gap. The melt's height is fixed by an assumed volume for each oxide, which the added thickness mostly repeats.", "note": "This is one small glass. Its step scatters from glass to glass by 0.6 to 1.2 V, depending on the layer, so only the mean of many is a prediction. A state's shares are as the DFT code divides it among the atoms, and another division would give other shares.", "zero_of_the_shifts": "The blank only adds HfO₂ to HfO₂, which should shift nothing, yet its vacuum step lies 0.26 ± 0.05 V from that of the stack with no layer, for an unknown cause. So the zero of these shifts is unsure by about that much, and those from the blank were mostly more negative than the measured ones.", "threshold_shift_of_all_cells_V": {"mean": -0.369, "standard_error": 0.062, "cells": 121, "mean_from_the_stack_with_no_layer": -0.102}, "r2SCAN": {"vacuum_step_hafnia_less_silica_eV": -1.937, "slab_gap_eV": 1.57, "highest_filled_state_shares": {"O": 0.87, "Si": 0.0, "Hf": 0.02, "Ce": 0.1, "Al": 0.0}, "lowest_empty_state_shares": {"O": 0.03, "Si": 0.0, "Hf": 0.0, "Ce": 0.97, "Al": 0.0}, "threshold_shift_V": 0.311, "largest_force_left_eV_per_angstrom": 0.108, "dopants": {"Al": {"effective_coordination_number": 4.46, "oxygen_bond_angstrom": 1.823, "share_of_its_oxygens_on_Si": 0.11, "share_of_its_oxygens_on_Hf": 0.89}, "Ce": {"effective_coordination_number": 4.95, "oxygen_bond_angstrom": 2.207, "share_of_its_oxygens_on_Si": 0.23, "share_of_its_oxygens_on_Hf": 0.77}}, "Si_O_Si_bridges": 43, "oxygens_on_one_Si": 10, "O_O_bonds": 0}, "structure_from_the_learned_potentials": {"cell_angstrom": [10.5, 10.5, 29.0], "elements": "O Si O O O O O O O O O O O Si Si Si O O Si Si O O O O Si Si O Si Si O Si O Si O O O O Si O Si Si O O O Si O O O O O Si O O O O O O O Si O Si O Si O O Si Si Si Si O O O O Hf O O O Hf O O O Hf O O Hf O O Hf Hf O O Hf O O O O Hf O O O O Hf Hf O Hf O Hf Hf O Hf O O O Hf O O Hf O O Hf O O O Hf Hf O Hf O O O O Hf Hf O O Hf O O O O O Hf O O O O O O Ce Ce O O O Al O Al O Ce O O Ce Ce Ce O O O O", "tags": "10011000111011110011001000001110011011000111110101101001111000011100110012112122211122112221111112212122222121121222112122112111221221122111222111111111111111111111111", "positions_angstrom": [[8.96, 10.324, 12.009], [8.002, 7.991, 5.923], [7.133, 3.147, 7.294], [8.021, 6.441, 9.332], [1.808, 6.31, 10.742], [8.863, 3.274, 5.386], [6.727, 7.056, 5.536], [1.797, 2.548, 8.373], [9.107, 7.706, 12.359], [5.462, 6.756, 17.993], [2.376, 6.546, 13.452], [3.029, 1.208, 6.459], [0.687, 9.199, 11.405], [8.755, 1.166, 12.869], [10.368, 3.533, 11.75], [6.318, 6.093, 16.679], [7.755, 9.486, 5.261], [6.931, 1.698, 5.037], [5.266, 5.21, 11.61], [4.239, 10.492, 11.407], [6.109, 5.636, 7.669], [7.339, 0.576, 7.397], [0.579, 0.408, 9.337], [2.779, 5.827, 8.274], [5.842, 5.8, 6.082], [6.678, 1.872, 8.164], [9.803, 2.257, 7.842], [6.895, 0.259, 5.838], [4.796, 8.841, 9.226], [2.241, 2.199, 18.217], [2.213, 5.563, 12.148], [10.271, 7.116, 8.054], [10.006, 3.238, 6.523], [2.823, 10.466, 10.592], [5.993, 3.773, 11.801], [5.298, 10.439, 5.841], [5.576, 5.623, 10.1], [6.25, 2.247, 11.286], [10.113, 4.796, 6.969], [2.876, 5.554, 6.675], [8.895, 7.682, 8.712], [6.854, 2.12, 9.759], [0.131, 2.907, 10.282], [6.012, 7.936, 8.763], [9.575, 8.948, 11.462], [9.955, 2.254, 12.662], [8.03, 8.326, 7.507], [5.31, 1.564, 14.63], [1.516, 6.285, 6.09], [8.688, 0.906, 14.456], [1.453, 9.748, 10.089], [4.183, 9.732, 8.006], [7.342, 1.717, 12.318], [0.881, 2.665, 5.874], [4.234, 6.1, 5.951], [9.146, 8.733, 9.892], [4.126, 9.643, 12.774], [5.328, 9.786, 10.412], [2.443, 7.02, 9.43], [3.01, 3.944, 6.481], [10.464, 6.344, 6.63], [6.355, 4.455, 5.266], [4.367, 0.51, 7.044], [9.163, 4.6, 11.684], [1.654, 8.442, 9.106], [6.434, 6.404, 9.014], [2.219, 2.569, 6.793], [7.271, 3.165, 5.681], [0.422, 1.991, 9.011], [3.831, 7.718, 9.888], [9.401, 7.14, 5.624], [5.075, 1.674, 7.947], [2.325, 7.512, 18.244], [9.164, 9.965, 23.535], [9.186, 1.718, 18.276], [1.732, 5.315, 16.085], [5.664, 8.501, 22.142], [9.396, 5.878, 19.826], [2.164, 0.724, 21.955], [2.164, 3.249, 22.144], [7.414, 0.758, 23.911], [7.456, 8.213, 18.326], [0.41, 7.149, 20.382], [4.109, 3.122, 16.539], [7.413, 7.383, 22.432], [3.912, 6.009, 23.903], [7.486, 7.189, 16.581], [5.418, 5.818, 19.837], [2.164, 9.966, 23.536], [3.915, 8.817, 23.963], [9.162, 0.718, 21.952], [5.702, 0.35, 19.844], [7.409, 1.763, 20.222], [9.631, 5.596, 14.666], [0.612, 7.598, 15.82], [7.403, 6.806, 19.982], [9.049, 0.361, 19.793], [3.914, 0.759, 23.907], [2.164, 8.499, 22.144], [7.342, 9.642, 20.032], [5.664, 5.975, 21.95], [2.142, 6.219, 19.725], [3.914, 2.134, 22.436], [9.164, 3.244, 22.147], [5.664, 4.718, 23.532], [7.411, 3.568, 23.962], [3.912, 7.385, 22.433], [3.888, 8.8, 17.571], [7.413, 8.817, 23.958], [7.356, 2.915, 18.325], [5.887, 3.958, 19.36], [0.415, 3.566, 23.962], [0.264, 0.273, 16.436], [5.665, 9.967, 23.535], [9.165, 8.496, 22.144], [0.411, 6.007, 23.912], [4.095, 3.058, 18.53], [3.94, 7.09, 20.389], [9.167, 5.968, 21.951], [9.604, 1.786, 16.026], [2.158, 5.973, 21.953], [3.914, 3.568, 23.961], [0.658, 4.786, 19.29], [10.36, 5.534, 16.439], [0.413, 7.379, 22.437], [3.571, 4.84, 19.282], [6.101, 0.313, 15.925], [4.065, 9.728, 19.502], [0.414, 8.815, 23.963], [7.413, 6.01, 23.903], [2.266, 10.031, 17.682], [2.163, 4.717, 23.535], [7.413, 2.131, 22.437], [4.013, 1.845, 20.291], [8.734, 4.056, 19.38], [0.414, 2.131, 22.436], [5.664, 3.251, 22.141], [6.292, 9.202, 14.763], [6.851, 4.586, 17.039], [5.48, 5.945, 15.322], [5.666, 0.725, 21.954], [9.164, 4.716, 23.535], [0.412, 0.756, 23.907], [10.01, 3.628, 17.072], [3.463, 7.83, 15.7], [4.819, 1.504, 11.51], [8.828, 9.572, 18.005], [7.404, 1.994, 16.423], [0.372, 8.814, 17.518], [8.315, 5.864, 13.118], [9.542, 6.789, 18.046], [5.913, 6.327, 12.602], [7.535, 4.056, 14.168], [2.096, 6.777, 15.204], [5.66, 1.593, 18.243], [10.315, 3.19, 18.89], [0.278, 2.023, 20.253], [5.848, 3.539, 15.015], [0.922, 2.344, 15.172], [4.161, 10.386, 16.239], [2.431, 1.412, 16.036], [4.866, 7.983, 13.944], [2.135, 0.526, 19.699], [1.182, 4.322, 12.333], [3.709, 4.954, 11.916], [5.977, 9.43, 17.714], [0.319, 9.866, 19.675]]}, "structure_after_r2SCAN": {"cell_angstrom": [10.5, 10.5, 29.0], "elements": "O Si O O O O O O O O O O O Si Si Si O O Si Si O O O O Si Si O Si Si O Si O Si O O O O Si O Si Si O O O Si O O O O O Si O O O O O O O Si O Si O Si O O Si Si Si Si O O O O Hf O O O Hf O O O Hf O O Hf O O Hf Hf O O Hf O O O O Hf O O O O Hf Hf O Hf O Hf Hf O Hf O O O Hf O O Hf O O Hf O O O Hf Hf O Hf O O O O Hf Hf O O Hf O O O O O Hf O O O O O O Ce Ce O O O Al O Al O Ce O O Ce Ce Ce O O O O", "tags": "10011000111011110011001000001110011011000111110101101001111000011100110012112122211122112221111112212122222121121222112122112111221221122111222111111111111111111111111", "positions_angstrom": [[8.941, 10.295, 11.976], [8.002, 7.991, 5.923], [7.133, 3.147, 7.294], [8.022, 6.441, 9.337], [1.796, 6.28, 10.723], [8.863, 3.274, 5.386], [6.727, 7.056, 5.536], [1.797, 2.548, 8.373], [9.143, 7.681, 12.354], [5.263, 6.702, 17.889], [2.332, 6.48, 13.412], [3.029, 1.208, 6.459], [0.694, 9.2, 11.389], [8.697, 1.125, 12.833], [10.354, 3.472, 11.73], [6.101, 6.026, 16.575], [7.755, 9.486, 5.261], [6.931, 1.698, 5.037], [5.254, 5.193, 11.584], [4.204, 10.503, 11.37], [6.109, 5.636, 7.669], [7.339, 0.576, 7.397], [0.576, 0.362, 9.262], [2.779, 5.827, 8.274], [5.842, 5.8, 6.082], [6.678, 1.872, 8.164], [9.803, 2.257, 7.842], [6.895, 0.259, 5.838], [4.789, 8.837, 9.222], [2.058, 2.116, 18.107], [2.191, 5.503, 12.107], [10.271, 7.116, 8.054], [10.006, 3.238, 6.523], [2.802, 10.475, 10.543], [5.98, 3.759, 11.793], [5.298, 10.439, 5.841], [5.576, 5.608, 10.083], [6.216, 2.234, 11.26], [10.113, 4.796, 6.969], [2.876, 5.554, 6.675], [8.895, 7.682, 8.712], [6.852, 2.121, 9.756], [0.15, 2.797, 10.302], [6.008, 7.933, 8.771], [9.586, 8.924, 11.451], [9.885, 2.227, 12.661], [8.03, 8.326, 7.507], [5.229, 1.487, 14.526], [1.516, 6.285, 6.09], [8.584, 0.832, 14.408], [1.443, 9.731, 10.053], [4.183, 9.732, 8.006], [7.279, 1.667, 12.296], [0.881, 2.665, 5.874], [4.234, 6.1, 5.951], [9.148, 8.73, 9.888], [4.056, 9.658, 12.737], [5.314, 9.782, 10.415], [2.445, 7.007, 9.424], [3.01, 3.944, 6.481], [10.464, 6.344, 6.63], [6.355, 4.455, 5.266], [4.367, 0.51, 7.044], [9.178, 4.558, 11.615], [1.659, 8.42, 9.089], [6.44, 6.403, 9.008], [2.219, 2.569, 6.793], [7.271, 3.165, 5.681], [0.428, 1.952, 8.985], [3.827, 7.712, 9.9], [9.401, 7.14, 5.624], [5.075, 1.674, 7.947], [2.137, 7.444, 18.143], [8.982, 9.822, 23.416], [9.025, 1.638, 18.168], [1.682, 5.254, 16.055], [5.482, 8.359, 22.022], [9.217, 5.791, 19.703], [1.982, 0.582, 21.836], [1.982, 3.107, 22.024], [7.232, 0.616, 23.791], [7.279, 8.132, 18.226], [0.231, 7.041, 20.265], [3.932, 2.97, 16.421], [7.231, 7.24, 22.312], [3.73, 5.866, 23.783], [7.285, 7.104, 16.47], [5.235, 5.715, 19.713], [1.982, 9.824, 23.417], [3.733, 8.674, 23.843], [8.98, 0.576, 21.833], [5.532, 0.242, 19.711], [7.222, 1.652, 20.099], [9.613, 5.456, 14.588], [0.516, 7.516, 15.703], [7.228, 6.708, 19.864], [8.869, 0.259, 19.671], [3.732, 0.616, 23.787], [1.982, 8.357, 22.025], [7.178, 9.531, 19.943], [5.482, 5.833, 21.83], [1.97, 6.127, 19.604], [3.732, 1.991, 22.316], [8.982, 3.102, 22.027], [5.482, 4.576, 23.412], [7.229, 3.426, 23.842], [3.73, 7.243, 22.314], [3.718, 8.73, 17.499], [7.231, 8.674, 23.839], [7.178, 2.854, 18.231], [5.696, 3.846, 19.277], [0.233, 3.423, 23.842], [0.112, 0.217, 16.344], [5.483, 9.825, 23.416], [8.983, 8.353, 22.024], [0.229, 5.864, 23.792], [3.912, 2.965, 18.409], [3.76, 6.982, 20.272], [8.985, 5.826, 21.831], [9.456, 1.742, 15.962], [1.976, 5.831, 21.833], [3.732, 3.426, 23.842], [0.485, 4.686, 19.196], [10.294, 5.45, 16.367], [0.231, 7.237, 22.317], [3.4, 4.762, 19.12], [5.948, 0.3, 15.896], [3.871, 9.643, 19.423], [0.232, 8.673, 23.844], [7.231, 5.867, 23.783], [2.09, 9.948, 17.579], [1.981, 4.575, 23.415], [7.231, 1.989, 22.317], [3.842, 1.737, 20.157], [8.559, 3.958, 19.301], [0.232, 1.988, 22.316], [5.482, 3.108, 22.022], [6.154, 9.153, 14.762], [6.599, 4.515, 16.955], [5.236, 5.887, 15.232], [5.484, 0.582, 21.835], [8.982, 4.574, 23.416], [0.23, 0.614, 23.788], [9.828, 3.582, 17.008], [3.344, 7.802, 15.628], [4.766, 1.524, 11.464], [8.625, 9.505, 17.873], [7.252, 1.963, 16.329], [0.191, 8.75, 17.375], [8.286, 5.813, 13.038], [9.383, 6.706, 17.919], [5.879, 6.319, 12.575], [7.418, 4.095, 14.134], [2.022, 6.704, 15.152], [5.5, 1.492, 18.097], [10.136, 3.104, 18.803], [0.096, 1.914, 20.143], [5.694, 3.492, 14.872], [0.764, 2.332, 15.139], [4.014, 10.342, 16.179], [2.28, 1.328, 15.937], [4.761, 7.961, 13.881], [1.953, 0.437, 19.583], [1.193, 4.238, 12.298], [3.7, 4.926, 11.889], [5.794, 9.368, 17.678], [0.129, 9.769, 19.53]]}, "run_times": ["melt and quench of 2 cells with the learned potential PET-MAD, 64 runs (167 atoms): 2,063 to 5,557 s each on 4 vCPUs (AMD EPYC, Intel Xeon).", "r²SCAN relaxation, 128 runs (167 atoms): 404 to 10,695 s each on 16 vCPUs (AMD EPYC, Intel Xeon).", "HSE06 single point, 3 runs (167 atoms): 471 to 1,102 s each on 16 vCPUs (AMD EPYC, Intel Xeon)."]}